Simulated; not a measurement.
{"formula": "BaSrGa2", "space_group": "P4/mmm", "property": "electric field gradients and quadrupole couplings", "method": {"name": "r²SCAN", "program": "dft", "known_error": "In our tests on 74 crystals, 83 quadrupole couplings of various elements lay typically 10% from the measured ones, and within 25% four times in five, though small ones can be far off."}, "notes": ["The gradients are for atoms at rest. Vzz is the tensor's principal value of largest size. A coupling is the size of eQVzz/h, for the isotope's tabulated quadrupole moment Q (Stone, IAEA, INDC(NDS)-0833, 2021)."], "caution": "Some of these results are doubtful; see the notes after them.", "structure": {"cell": {"a": 4.018, "c": 7.817}, "sites": [["Ba", "1a", 0, 0, 0], ["Sr", "1b", 0, 0, 0.5], ["Ga", "2h", 0.5, 0.5, 0.2884]], "relaxed_in": "r²SCAN", "starting_structure": "a calculated one from the Alexandria database"}, "values": {"sites": {"Ba": {"Vzz_1e21_V_per_m2": -4.29, "asymmetry": 0.0, "isotope": "137Ba", "quadrupole_coupling_size_MHz": 24.5, "highest_NQR_line_MHz": 12.2}, "Sr": {"Vzz_1e21_V_per_m2": 3.76, "asymmetry": 0.0, "isotope": "87Sr", "quadrupole_coupling_size_MHz": 27.7, "highest_NQR_line_MHz": 4.62}, "Ga": {"Vzz_1e21_V_per_m2": -1.36, "asymmetry": 0.0, "Vzz_axis": "along c (towards a neighbouring Ga)", "isotope": "69Ga", "quadrupole_coupling_size_MHz": 5.6, "highest_NQR_line_MHz": 2.8}}}, "ground_state": {"method": "r²SCAN", "program": "dft", "energy_above_hull_meV_per_atom": 113, "magnetic_order": "none"}, "notes_on_the_results": {"notes": ["By Löwdin's projections, Ga's p orbital along the axis of Vzz holds 0.69 electrons, and the two across it 0.68 each on average. These counts move charge from anions to cations, so they compare only between sites with like neighbours, and to about 0.03 electron. In our tests an imbalance of under 0.2 electron followed the gradient poorly.", "At Ba and Sr, a coarser mesh of k-points may change the gradient by up to a quarter, or by 0.04 × 10²¹ V/m² where it is small.", "The remaining notes are on the crystal's structure and ground state.", "Another structure of this formula, one from Alexandria in space group Amm2, lies 67 meV per atom below the crystal."]}, "run_times": {"this_property": ["r²SCAN single point with electric field gradients (4 atoms, 7,840 k-points): 18 s on 16 vCPUs (Intel Xeon).", "r²SCAN single point with electric field gradients (4 atoms, 3,150 k-points): 36 s on 4 vCPUs (Intel Xeon).", "r²SCAN single point (4 atoms, 1,690 k-points): 29 s on 4 vCPUs (Intel Xeon).", "Together these used 9.1 vCPU-minutes."]}}